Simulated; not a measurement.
{"formula": "MnCoP2", "space_group": "Pmc2_1", "property": "magnetic ground state among collinear orders", "method": {"name": "r²SCAN", "program": "dft", "known_error": "On metals of V to Ni other than oxides and halides in our tests, it told rightly whether a magnet has a net moment or is an antiferromagnet in 82 of 96, made strong magnets' net moments 14% too large on average, and gave moments to 13 of 22 that have no magnetic order. Its competing phases and elements may have used any of our builds. Put on one zero, their energies agreed within 0.13 meV per atom in nine of ten, but about one magnetic run in fifty ended in another state."}, "notes": ["The moments are spins alone, and a site's is that within a sphere whose radius is about 0.4 of its atom's shortest bond.", "A label such as P1 counts that element's sites, in the structure's order.", "r²SCAN puts the magnetic metals Cr, Fe and Co too low in energy beside many of their compounds, so one that has been made can seem unstable, most of all where that element is among its competing phases.", "Plain r²SCAN's moments in the antiferromagnetic metals that we tested were about right where the measured ones are large, but 1 to 2 μB too high where those are about 2 μB or less. Plain r²SCAN also gives moments, small or large, to many metals that have no magnetic order."], "caution": "Some of these results are doubtful; see the notes after them.", "values": {"magnetic_order": "antiferromagnetic", "kind_of_order_is_decided_in_this_method": true, "net_moment_μB_per_formula_unit": 0.0, "site_moments_μB": {"Mn": [1.79, -1.79], "Co": [0.29, -0.29], "P1": [0.06, -0.06], "P2": [0.07, -0.07]}, "list_of_orders": [{"order": "the ground state's order (spins opposed in none of the Mn–Mn pairs at 2.58 Å, none at 3.25 Å and all at 5.69 Å)", "energy_meV_per_magnetic_atom": -3.1}, {"order": "parallel spins on Mn with Co opposed", "energy_meV_per_magnetic_atom": 0}, {"order": "spins opposed in none of the Mn–Mn pairs at 2.58 Å, all at 3.25 Å and none at 5.69 Å", "energy_meV_per_magnetic_atom": 48}, {"order": "spins opposed in none of the Mn–Mn pairs at 2.58 Å, all at 3.25 Å and all at 5.69 Å", "energy_meV_per_magnetic_atom": 74}, {"order": "spins opposed in all of the Mn–Mn pairs at 2.58 Å, none at 3.25 Å and all at 5.69 Å", "energy_meV_per_magnetic_atom": 93}]}, "structure": {"cell": {"a": 3.254, "b": 5.669, "c": 5.066}, "sites": [["Mn", "2a", 0, 0.0454, 0], ["Co", "2b", 0.5, 0.4482, 0.0018], ["P", "2a", 0, 0.3335, 0.3098], ["P", "2b", 0.5, 0.1804, 0.6899]], "relaxed_in": "r²SCAN", "starting_structure": "a calculated one from the Materials Project"}, "ground_state": {"method": "r²SCAN", "program": "dft", "energy_above_hull_meV_per_atom": 55}, "notes_on_the_results": {"notes": ["By their coarse meshes of k-points, the list's energies can be several meV off.", "Spins are parallel out to 5.07 Å, and opposed in all of the Mn–Mn pairs at 5.67 Å and in all at 5.74 Å. The spins form alternating (010) layers, 5.7 Å apart.", "This is the lowest state found from 26 collinear starts. The list's distances and energies, per Mn, are from rougher runs with fewer k-points, on the structure relaxed from parallel spins. With the two compared states relaxed and with the full k-points, this state lies 6.0 meV per Mn below the state whose large Mn spins are parallel. The list leaves out further states, from +86 up."]}}